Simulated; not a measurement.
{"material": "amorphous Si₃₇Ge₂₇Te₃₆", "family": "selector and phase-change alloys", "design": {"base": "Ge", "second": "Si", "second_percent": 37, "third": "Te", "third_percent": 36, "fourth": null, "fourth_percent": 0}, "nominal_atomic_percent": {"Ge": 27.0, "Si": 37.0, "Te": 36.0}, "method": "One cell of this glass, which learned potentials quenched from the melt and DFT then relaxed. One cell's values scatter about the glass's. The melts were cooled under a load, which was chosen to bring six trial glasses near their measured densities. So fast a quench leaves more disorder than a real glass has, and the composition may really crystallise or unmix. VASP then calculated the cells in r²SCAN+rVV10 at one k-point, without spin. A cell counts as relaxed if no force is over 0.15 eV/Å. A learned potential proposes how the ions follow a strain or a field, and directions in which it slides are pinned. That can leave one cell's modulus a fifth too high. The moduli are Voigt's averages, an upper bound. Neighbours are counted within 0.4 Å of the sum of their covalent radii but not across four-membered rings, and their means are over the atoms. The mean bond length averages each kind of bond's median. The formation energy is from the elements' crystals and molecules, whose runs had their own cutoff and k-meshes, with no correction. The electrons' responses are plain r²SCAN's. The spectrum is of independent electrons on a finer mesh, with the empty bands raised by HSE06's shift. Tauc's line is fitted where α is 100,000 to 400,000 per cm. The index is at 1550 nm, from that spectrum alone. The index leaves out the defects' absorption, below the Tauc gap or under 0.25 eV in r²SCAN. A nearly gapless cell's index can be a fifth from the others'.", "check_against_measurements": {"summary": "Against measurements on chalcogenide films and glasses, this method's mean error, and its root-mean-square error in a change, were: density 3% low and 4% (32 cases, and 1 with no value); Young's modulus 14% low and 20% (32 cases); index 7% high and 11% (18 cases); dielectric constant κ 4% high and 24% (8 cases, and 2 with no value); Tauc gap 22% low and 29% (27 cases). Over amorphous materials of all sorts, they were 1% high and 2% for 50 bond lengths, and 1% high and 13% for 53 coordination numbers. Between like materials the Tauc gap did no better than predicting no change. There were too few cases to judge dielectric constant κ. No formation energy or thermal conductivity was compared.", "properties": {"density": {"bar": "met", "least_change_taken_as_resolved": "10%"}, "Young's modulus": {"bar": "missed, with an error in a change of 20%, against a bar of 13% and 44% for predicting no change", "least_change_taken_as_resolved": "22%"}, "refractive index": {"bar": "missed, with an error in a change of 11%, against a bar of 3.5% and 22% for predicting no change", "least_change_taken_as_resolved": "13%"}, "mean bond length": {"bar": "missed, with an error in a change of 2.7% among films, against a bar of 2% and 22% for predicting no change", "least_change_taken_as_resolved": "4%"}, "mean coordination number": {"bar": "missed, with an error in a change of 13% (15% among films), against a bar of 10% and 69% for predicting no change", "least_change_taken_as_resolved": "17%"}}, "failed": {"Tauc gap, between like materials": "an error in a change of 29%, against a bar of 9% and 24% for predicting no change"}}, "atoms_in_the_cell": {"Ge": 27, "Si": 37, "Te": 36}, "density_g_per_cm3": 4.584, "youngs_modulus_gpa": 40.357, "mean_coordination": 3.3, "mean_bond_length_angstrom": 2.518, "formation_energy_ev_per_atom": 0.101, "static_dielectric_constant": 19.783, "refractive_index": 4.344, "tauc_gap_ev": 0.676, "bulk_modulus_gpa": 29.347, "shear_modulus_gpa": 15.878, "electronic_dielectric_constant": 13.981, "hse06_gap_between_levels_at_gamma_ev": 0.73, "failures": [], "structure_from_the_learned_potential": {"cubic_cell_side_angstrom": 14.013, "positions_angstrom": {"Ge": [[8.041, 5.147, 4.557], [7.843, 13.555, 4.165], [9.05, 1.301, 11.966], [3.142, 11.897, 2.308], [0.532, 7.624, 6.098], [9.129, 9.827, 11.946], [4.217, 6.149, 0.575], [7.758, 3.607, 9.152], [2.083, 1.499, 3.878], [6.559, 1.238, 12.352], [6.042, 3.092, 13.924], [1.785, 12.235, 6.872], [5.666, 11.091, 1.907], [11.601, 4.684, 6.691], [8.046, 5.68, 2.176], [5.064, 13.183, 12.685], [12.417, 2.04, 10.726], [4.481, 10.931, 9.494], [4.871, 6.786, 4.125], [2.993, 0.275, 11.514], [3.279, 4.841, 4.903], [1.761, 3.464, 13.553], [13.469, 11.788, 0.159], [9.657, 3.538, 5.515], [4.144, 5.762, 8.87], [2.602, 9.433, 9.014], [5.01, 9.461, 11.588]], "Si": [[7.047, 8.569, 12.696], [12.755, 4.744, 2.105], [8.148, 3.907, 0.638], [10.378, 2.176, 3.619], [0.173, 1.177, 2.41], [12.873, 9.522, 8.084], [7.222, 0.719, 2.175], [5.122, 4.973, 12.727], [7.594, 12.107, 7.587], [0.175, 1.747, 0.116], [9.845, 7.038, 1.479], [12.21, 4.748, 13.843], [0.959, 5.605, 4.728], [2.485, 2.692, 11.386], [13.542, 3.801, 5.362], [6.02, 6.887, 1.976], [0.765, 7.285, 0.92], [9.616, 13.795, 10.203], [0.912, 5.524, 2.404], [11.677, 6.712, 2.86], [10.568, 6.355, 13.364], [6.71, 8.978, 1.04], [5.182, 1.843, 1.767], [9.143, 2.029, 1.613], [2.779, 4.436, 1.493], [6.917, 6.292, 12.029], [2.906, 8.182, 0.807], [12.218, 2.513, 13.168], [3.741, 3.107, 3.171], [8.484, 2.242, 7.185], [12.644, 2.778, 3.384], [10.457, 1.122, 13.899], [9.266, 3.495, 11.008], [1.123, 2.184, 5.973], [8.782, 5.042, 12.682], [4.175, 4.153, 10.751], [10.76, 10.391, 8.73]], "Te": [[7.124, 11.072, 4.157], [3.54, 0.19, 0.699], [9.179, 9.428, 1.58], [3.478, 13.396, 4.615], [13.445, 7.092, 8.438], [0.455, 13.814, 12.441], [7.375, 12.714, 0.591], [0.33, 5.771, 12.782], [6.315, 3.162, 4.366], [5.611, 10.629, 7.123], [11.343, 4.449, 10.039], [3.4, 13.348, 8.988], [3.202, 3.216, 7.03], [6.767, 0.357, 6.505], [3.253, 10.286, 13.416], [2.976, 8.369, 6.7], [13.968, 12.702, 2.651], [13.986, 0.195, 6.964], [10.422, 13.765, 4.285], [6.915, 7.21, 5.745], [6.848, 6.162, 9.412], [0.478, 10.839, 9.52], [10.944, 12.676, 0.074], [11.503, 12.116, 10.437], [11.455, 8.312, 12.153], [11.045, 6.917, 5.269], [10.416, 0.948, 8.112], [0.638, 3.195, 9.821], [3.19, 8.83, 3.3], [13.405, 10.001, 5.645], [13.05, 8.736, 1.985], [5.693, 2.216, 9.961], [9.74, 11.187, 6.564], [3.238, 7.529, 10.781], [8.915, 8.884, 9.406], [7.436, 12.546, 10.042]]}}, "structure_relaxed_by_dft": {"cubic_cell_side_angstrom": 14.012, "positions_angstrom": {"Ge": [[8.011, 5.139, 4.576], [7.857, 13.597, 4.18], [9.042, 1.269, 11.955], [3.192, 11.866, 2.252], [0.451, 7.615, 6.094], [9.144, 9.881, 11.953], [4.166, 6.119, 0.542], [7.713, 3.602, 9.137], [2.15, 1.556, 3.894], [6.554, 1.229, 12.298], [6.056, 3.054, 13.89], [1.82, 12.215, 6.748], [5.694, 11.058, 1.902], [11.646, 4.789, 6.788], [8.012, 5.612, 2.175], [5.123, 13.13, 12.623], [12.424, 1.85, 10.758], [4.436, 10.882, 9.443], [4.899, 6.823, 4.12], [3.039, 0.259, 11.502], [3.256, 4.952, 4.847], [1.742, 3.424, 13.57], [13.565, 11.787, 0.208], [9.729, 3.621, 5.531], [4.071, 5.746, 8.912], [2.522, 9.383, 9.055], [4.975, 9.512, 11.624]], "Si": [[7.033, 8.591, 12.694], [12.735, 4.754, 2.068], [8.168, 3.869, 0.598], [10.402, 2.207, 3.626], [0.2, 1.215, 2.451], [12.857, 9.543, 8.156], [7.271, 0.71, 2.143], [5.142, 4.947, 12.723], [7.604, 12.105, 7.508], [0.159, 1.725, 0.14], [9.807, 6.997, 1.475], [12.187, 4.746, 13.811], [0.932, 5.655, 4.696], [2.462, 2.657, 11.402], [13.511, 3.848, 5.35], [5.991, 6.817, 1.947], [0.762, 7.291, 0.918], [9.591, 13.808, 10.133], [0.891, 5.523, 2.379], [11.647, 6.704, 2.871], [10.554, 6.381, 13.341], [6.71, 8.914, 1.057], [5.228, 1.818, 1.762], [9.19, 2.028, 1.621], [2.765, 4.389, 1.494], [6.9, 6.305, 12.021], [2.911, 8.196, 0.813], [12.24, 2.503, 13.154], [3.839, 3.125, 3.179], [8.493, 2.299, 7.155], [12.659, 2.811, 3.383], [10.488, 1.125, 13.904], [9.214, 3.49, 10.994], [1.139, 2.261, 5.963], [8.781, 5.06, 12.658], [4.157, 4.121, 10.782], [10.706, 10.371, 8.717]], "Te": [[7.199, 11.048, 4.148], [3.609, 0.149, 0.68], [9.148, 9.402, 1.635], [3.47, 13.413, 4.631], [13.427, 7.108, 8.485], [0.496, 13.785, 12.457], [7.453, 12.666, 0.622], [0.327, 5.745, 12.757], [6.261, 3.152, 4.583], [5.571, 10.668, 7.048], [11.363, 4.304, 10.105], [3.415, 13.35, 8.97], [3.186, 3.452, 7.061], [6.767, 0.396, 6.522], [3.084, 10.307, 13.384], [2.927, 8.238, 6.778], [13.952, 12.737, 2.732], [0.018, 0.206, 6.87], [10.463, 13.759, 4.197], [6.98, 7.324, 5.665], [6.826, 6.141, 9.368], [0.47, 10.855, 9.622], [11.033, 12.68, 13.998], [11.431, 12.09, 10.451], [11.515, 8.385, 12.233], [11.014, 6.986, 5.258], [10.427, 0.935, 8.048], [0.609, 3.114, 9.813], [3.213, 8.825, 3.359], [13.388, 10.049, 5.696], [13.063, 8.743, 2.041], [5.645, 2.201, 9.925], [9.781, 11.144, 6.518], [3.201, 7.552, 10.892], [8.884, 8.852, 9.459], [7.407, 12.572, 9.967]]}}, "run_times": ["melt and quench on a learned NEP in LAMMPS, and an anneal on PET-MAD-S 1.6, 6 runs (100 atoms): 1,222 to 1,264 s each on 4 vCPUs (AMD EPYC).", "r²SCAN+rVV10 relaxation in VASP, 6 runs (100 atoms): 279 to 862 s each on 16 vCPUs (AMD EPYC, Intel Xeon).", "r²SCAN response to a field in VASP, 2 runs (100 atoms): 2,330 to 2,380 s each on 16 vCPUs (AMD EPYC).", "r²SCAN+rVV10 force constants in VASP, 2 runs (100 atoms): 761 to 846 s each on 16 vCPUs (AMD EPYC).", "r²SCAN+rVV10 elastic constants in VASP, 6 runs (100 atoms): 599 to 2,266 s each on 16 vCPUs (AMD EPYC, Intel Xeon).", "HSE06 levels in VASP, 4 runs (100 atoms): 117 to 191 s each on 16 vCPUs (AMD EPYC, Intel Xeon).", "r²SCAN optical spectrum in VASP, 4 runs (100 atoms): 490 to 643 s each on 16 vCPUs (AMD EPYC).", "r²SCAN response to a field in VASP, with no result, 2 runs: 48 to 95 s each on 16 vCPUs (AMD EPYC, Intel Xeon)."]}